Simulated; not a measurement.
{"formula": "SrP5", "space_group": "P2_1/m", "property": "electric field gradients and quadrupole couplings", "method": {"name": "r²SCAN", "program": "dft", "known_error": "In our tests on 74 crystals, 83 quadrupole couplings of various elements lay typically 10% from the measured ones, and within 25% four times in five, though small ones can be far off."}, "notes": ["The gradients are for atoms at rest. Vzz is the tensor's principal value of largest size. A coupling is the size of eQVzz/h, for the isotope's tabulated quadrupole moment Q (Stone, IAEA, INDC(NDS)-0833, 2021). A site's number counts its element's sites in the structure's order."], "caution": "Some of these results are doubtful; see the notes after them.", "values": {"sites": {"Sr": {"Vzz_1e21_V_per_m2": -5.16, "asymmetry": 0.14, "Vzz_axis": "along c", "isotope": "87Sr", "quadrupole_coupling_size_MHz": 38.1, "highest_NQR_line_MHz": 6.34}, "P1": {"Vzz_1e21_V_per_m2": -12.7, "asymmetry": 0.61}, "P2": {"Vzz_1e21_V_per_m2": 5.94, "asymmetry": 0.26}, "P3": {"Vzz_1e21_V_per_m2": -8.53, "asymmetry": 0.26}}}, "structure": {"cell": {"a": 5.131, "b": 9.71, "c": 5.655, "beta": 104.8}, "sites": [["Sr", "2e", 0.0599, 0.25, 0.3755], ["P", "2e", 0.2995, 0.25, 0.9275], ["P", "4f", 0.3258, 0.5557, 0.4043], ["P", "4f", 0.387, 0.5919, 0.0356]], "relaxed_in": "r²SCAN", "starting_structure": "a calculated one from the Alexandria database"}, "ground_state": {"method": "r²SCAN", "program": "dft", "energy_above_hull_meV_per_atom": 58, "magnetic_order": "none"}, "notes_on_the_results": {"notes": ["At P1, P2 and P3, a coarser mesh of k-points may change the gradient by up to a quarter, or by 0.04 × 10²¹ V/m² where it is small."]}, "run_times": {"this_property": ["r²SCAN single point with electric field gradients, 2 runs (12 atoms): 7 s (324 k-points) and 14 s (720 k-points) on 16 vCPUs (AMD EPYC)."]}}